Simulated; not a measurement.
{"formula": "MoSeS", "space_group": "P-3m1", "property": "band gap under pressure", "method": {"name": "r²SCAN+rVV10, from cells of slightly less and more volume with the shape and atoms relaxed, at 0 K", "program": "dft", "known_error": "In our tests of r²SCAN on nine mostly stiff crystals without moments, the gap's dE/d ln V was on average 1.0 eV from the measured one and its dE/dP 7 meV per GPa, though a soft crystal's error per GPa can be many times that."}, "notes": ["Its molecules, chains or layers are only weakly bound to one another, so the modulus, and any slope per GPa, is rough."], "caution": "Some of these results are doubtful; see the notes after them.", "values": {"gap_slope_with_pressure_meV_per_GPa": -121, "gap_slope_with_log_volume_eV": 4.2, "least_direct_gap_slope_with_log_volume_eV": -0.41, "hydrostatic_bulk_modulus_GPa": 34.6}, "structure": {"cell": {"a": 3.241, "c": 12.871}, "sites": [["Mo", "2c", 0, 0, 0.2375], ["Se", "2d", "1/3", "2/3", 0.3688], ["S", "2d", "1/3", "2/3", 0.1193]], "relaxed_in": "r²SCAN+rVV10", "starting_structure": "a calculated one from the Materials Project"}, "ground_state": {"method": "r²SCAN+rVV10", "program": "dft", "energy_above_hull_meV_per_atom": 16, "band_gap_eV": 0.85, "magnetic_order": "none"}, "notes_on_the_results": {"notes": ["With 2% less and more volume (steps of 0.02 in ln V), and the shape and atoms relaxed, the pressure changes by +0.80 and −0.59 GPa, which is a bulk modulus of 34.6 GPa. Each 1% of volume changes a by 0.08% and c by 0.84%.", "The r²SCAN+rVV10 gap changes by −87 meV when squeezed and by +81 meV when stretched, so dE/d ln V is 4.20 eV and dE/dP is −121.4 meV per GPa.", "The least direct gap changes by +7 meV when squeezed and by −10 meV when stretched, so its dE/d ln V is −0.41 eV and its dE/dP is 12.0 meV per GPa.", "A slope of under 1 eV in the volume is within the method's error, so even its sign is unsure.", "The remaining notes are on the crystal's structure and ground state.", "At its size, the gap in r²SCAN+rVV10 is typically 20 to 40% too narrow, by our tests, and can be under half the real one."]}, "run_times": {"this_property": ["r²SCAN+rVV10 relaxation in a fixed cell, 5 runs (6 atoms, 432 k-points): from 5 s (1 step) to 9 s (3 steps) on 16 vCPUs (AMD EPYC), summing to 37 s.", "r²SCAN+rVV10 single point with band energies, 3 runs (6 atoms, 225 k-points, bands at 53 k-points): 7 to 8 s each on 4 vCPUs (AMD EPYC), summing to 23 s.", "Together these used 11 vCPU-minutes."]}}